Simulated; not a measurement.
{"formula": "ZnS", "space_group": "P6_3mc", "property": "band gap", "method": {"name": "HSE06, without phonons or spin–orbit coupling, but for the values that name the coupling", "program": "dft", "known_error": "In our tests on 150 semiconductors to which it gave 1 to 4 eV, HSE06 missed the measured gap by 0.3 eV on average, and was up to about 1 eV too narrow in ionic ones."}, "structure": {"cell": {"a": 3.81, "c": 24.912}, "sites": [["Zn", "2a", 0, 0, 0], ["Zn", "2b", "1/3", "2/3", 0.1249], ["Zn", "2b", "1/3", "2/3", 0.3751], ["Zn", "2b", "1/3", "2/3", 0.75], ["S", "2a", 0, 0, 0.0937], ["S", "2b", "1/3", "2/3", 0.2186], ["S", "2b", "1/3", "2/3", 0.4688], ["S", "2b", "1/3", "2/3", 0.8438]], "relaxed_in": "r²SCAN", "starting_structure": "a measured one from the Crystallography Open Database"}, "values": {"band_gap_eV": 3.39, "gap_type": "direct", "valence_top_at": "Γ", "conduction_bottom_at": "Γ", "least_direct_gap_eV": 3.39, "band_gap_with_spin_orbit_eV": 3.37}, "measured": ["Measured: band gap 3.83 eV (8H)."], "ground_state": {"method": "r²SCAN", "program": "dft", "energy_above_hull_meV_per_atom": 0, "band_gap_eV": 2.72, "magnetic_order": "none"}, "notes_on_the_results": {"notes": ["The gap with spin–orbit coupling is HSE06's, less the 0.02 eV that the coupling takes from the gap in r²SCAN on this structure."]}, "run_times": {"this_property": ["HSE06 single point (16 atoms, 36 k-points): 23 s on 16 vCPUs (AMD EPYC).", "r²SCAN+SOC single point with band energies (16 atoms, 36 k-points, with a search for the band edges over many further k-points): 1.9 min on 16 vCPUs (AMD EPYC).", "Together these used 37 vCPU-minutes.", "Of these, the runs added for a study of the band edges with spin–orbit coupling (methods run: r²SCAN+SOC) used 31 vCPU-minutes.", "A calculation may also rest on runs that weren't added for it."]}}